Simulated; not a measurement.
{"material": "amorphous SiO₂/largely crystalline HfO₂ with an oxide layer of 50% Pa and 50% Ti, at 3.6×10¹⁴ cations/cm²", "family": "thinner and thicker dipole layers between amorphous silica and largely crystalline hafnia", "design": {"dopant": "Pa", "codopant": "Ti", "share": 50, "cations": 4}, "added_cations_1e14_per_cm2": {"Pa": 1.81, "Ti": 1.81}, "method": "Learned potentials made this structure. NEP89 quenched the two films, and PET-MAD relaxed them, and then, with every mass set to 25 u, melted the middle of the stack at 5000 K, held it at 3200 K for 4.5 ps, cooled it to 1400 K in 9 ps and then to 100 K, and relaxed it. r²SCAN at 500 eV (PAW, Γ point, dipole correction) then relaxed it for up to 12 steps, towards 0.12 eV/Å. Atoms tagged 0 stayed where the potentials put them, and those tagged 2 moved as one body. The undoped stacks' and crystalline oxides' values were calculated beforehand in the DFT code, with the same PAW files. A threshold shift is the vacuum step of a blank, which is the same stack with a layer of HfO₂, less this stack's. The blank's layer has as many cations as this one. What HSE06 adds to the blank is taken from a blank with eight. No cell was tested for whether bonds still join the silica to the hafnia.", "check_against_measurements": "At this dose the method failed its check. With La, Al and Y, mean shifts from the blank were 0.165 V off, where predicting no shift gives 0.166, though the three came out in the measured order. From the stack with no layer, which wasn't the check's zero, they were 0.05 V off. The measured values were interpolated or scaled from other doses, and the other elements and quantities are unchecked at this one. No measured shift was compared for Pa. Measured with Ti alone, in other stacks: about +0.25 V for 1 nm of its oxide (Maeng et al., Applied Physics Letters 96, 082905, 2010).", "limits": "There is no silicon channel, gate metal or fixed charge, and the layer was put at the interface by hand. The potentials have no explicit long-range electrostatics. PET-MAD's energies favour large dipoles more than r²SCAN's do, so it probably exaggerates differences between layers. The slab's free faces can set its gap. The melt's height is fixed by an assumed volume for each oxide, which the added thickness mostly repeats.", "note": "This is one small glass. Its step scatters from glass to glass by 0.6 to 1.2 V, depending on the layer, so only the mean of many is a prediction. A state's shares are as the DFT code divides it among the atoms, and another division would give other shares.", "zero_of_the_shifts": "The blank only adds HfO₂ to HfO₂, which should shift nothing, yet its vacuum step lies 0.21 ± 0.05 V from that of the stack with no layer, for an unknown cause. So the zero of these shifts is unsure by about that much, and those from the blank were mostly more negative than the measured ones. This layer's mean shift is negative from the blank and positive from the stack with no layer, so the calculation doesn't show which way it moves a threshold.", "threshold_shift_of_all_cells_V": {"mean": -0.113, "standard_error": 0.058, "cells": 128, "mean_from_the_stack_with_no_layer": 0.1}, "r2SCAN": {"vacuum_step_hafnia_less_silica_eV": -1.869, "slab_gap_eV": 3.019, "highest_filled_state_shares": {"O": 0.93, "Si": 0.01, "Hf": 0.03, "Ti": 0.0, "Pa": 0.03}, "lowest_empty_state_shares": {"O": 0.08, "Si": 0.0, "Hf": 0.0, "Ti": 0.01, "Pa": 0.91}, "threshold_shift_V": -0.025, "largest_force_left_eV_per_angstrom": 0.063, "dopants": {"Pa": {"effective_coordination_number": 4.45, "oxygen_bond_angstrom": 2.096, "share_of_its_oxygens_on_Si": 0.4, "share_of_its_oxygens_on_Hf": 0.6}, "Ti": {"effective_coordination_number": 4.28, "oxygen_bond_angstrom": 1.87, "share_of_its_oxygens_on_Si": 0.38, "share_of_its_oxygens_on_Hf": 0.62}}, "Si_O_Si_bridges": 41, "oxygens_on_one_Si": 14, "O_O_bonds": 0}, "structure_from_the_learned_potentials": {"cell_angstrom": [10.5, 10.5, 28.0], "elements": "O O O Si O Si O Si O O O Si Si O Si O Si O O Si O O O Si Si O O O Si Si O Si O Si O Si O Si O Si O O Si O Si O O O O Si O O O O O O O O O O Si O Si O Si O O O O O Si O O O O O Hf O Hf Hf Hf Hf O O O O Hf O O Hf O O Hf O O Hf O O Hf O O O Hf O O O O Hf O Hf Hf O O O Hf O Hf O Hf O Hf O O Hf O O O O O O O O O O Hf Hf O Hf O Hf O O Hf O O Ti O Pa O O O Ti Pa O O O O", "tags": "0001011001011100000101101101110001101010100110110100101011000011010100011111211122112121222222122211211121212212221112121112222121121121221221121111111111111", "positions_angstrom": [[5.747, 2.725, 7.676], [1.735, 3.892, 5.707], [0.318, 4.396, 7.854], [6.294, 3.02, 9.197], [6.294, 5.914, 7.536], [6.89, 2.671, 15.606], [1.478, 3.917, 10.361], [0.259, 4.372, 6.226], [9.318, 0.576, 5.445], [5.73, 3.212, 18.869], [5.131, 6.697, 5.44], [10.3, 8.339, 11.64], [0.698, 4.915, 9.335], [9.177, 9.516, 11.686], [8.843, 1.992, 6.106], [10.344, 5.91, 5.823], [7.461, 5.685, 8.638], [9.013, 8.357, 6.085], [1.593, 8.544, 7.809], [5.281, 4.207, 17.637], [6.5, 4.325, 5.485], [5.509, 8.652, 9.965], [8.264, 4.743, 12.158], [5.953, 2.95, 6.087], [1.588, 7.872, 9.267], [2.067, 5.689, 12.246], [3.918, 0.04, 8.672], [9.798, 5.176, 10.078], [8.756, 5.834, 11.075], [4.214, 8.922, 9.06], [9.634, 3.344, 5.616], [9.035, 6.769, 6.287], [1.346, 0.962, 8.478], [1.935, 4.098, 11.938], [6.328, 10.23, 12.008], [6.416, 5.857, 5.906], [0.312, 8.355, 10.104], [2.049, 9.017, 6.327], [6.699, 1.638, 9.972], [10.226, 0.905, 8.509], [7.478, 6.374, 10.148], [4.352, 7.884, 7.779], [3.193, 3.701, 6.435], [1.566, 6.265, 9.145], [4.977, 3.596, 11.864], [0.735, 9.336, 5.469], [2.945, 8.406, 9.958], [5.711, 2.232, 12.327], [9.304, 1.963, 7.675], [6.712, 1.226, 11.582], [8.743, 6.346, 7.86], [9.842, 10.011, 7.782], [3.399, 3.431, 12.082], [4.4, 3.028, 5.522], [9.449, 6.998, 11.914], [3.531, 5.275, 6.916], [5.282, 3.784, 10.248], [0.962, 3.43, 13.067], [7.236, 1.981, 5.77], [2.794, 10.474, 6.434], [9.833, 9.723, 6.182], [7.792, 6.409, 5.332], [9.511, 0.598, 11.561], [0.233, 0.858, 12.567], [3.943, 6.858, 6.542], [9.805, 1.018, 10.044], [7.516, 4.09, 8.955], [7.813, 7.771, 16.874], [2.828, 7.73, 5.729], [3.059, 2.506, 7.557], [2.815, 0.906, 7.787], [4.26, 7.928, 12.654], [0.117, 0.538, 16.634], [2.494, 8.725, 14.958], [5.338, 5.803, 17.988], [8.207, 5.868, 15.133], [0.451, 5.692, 22.238], [0.323, 3.32, 16.133], [8.96, 4.522, 16.5], [0.35, 1.557, 18.548], [2.202, 8.356, 21.133], [7.45, 5.692, 22.238], [1.941, 2.93, 18.898], [0.64, 8.507, 17.094], [7.452, 6.944, 20.654], [3.755, 0.841, 16.578], [9.2, 8.355, 21.136], [9.25, 2.771, 19.024], [7.449, 4.22, 20.85], [5.698, 3.105, 21.14], [0.45, 9.471, 20.85], [9.199, 4.544, 22.665], [7.452, 0.44, 22.244], [7.448, 1.694, 20.662], [6.085, 1.351, 15.324], [0.451, 0.439, 22.244], [5.705, 9.793, 22.665], [2.2, 4.542, 22.667], [1.932, 4.569, 16.822], [2.11, 0.418, 18.434], [7.453, 9.473, 20.847], [3.96, 8.842, 17.108], [7.327, 6.864, 18.551], [7.466, 10.391, 17.154], [5.695, 1.736, 22.616], [9.209, 7.906, 18.935], [2.199, 6.984, 22.605], [0.652, 7.099, 18.496], [5.7, 6.987, 22.608], [3.949, 5.692, 22.236], [5.947, 8.338, 11.88], [3.947, 4.219, 20.848], [9.198, 9.791, 22.668], [9.202, 1.734, 22.616], [2.118, 10.055, 16.465], [8.971, 9.098, 15.07], [5.522, 10.236, 16.491], [2.198, 1.732, 22.618], [9.241, 9.384, 17.136], [5.698, 4.546, 22.662], [3.722, 1.706, 18.408], [5.77, 8.116, 19.051], [3.771, 3.62, 17.306], [2.198, 3.102, 21.143], [0.45, 6.944, 20.652], [3.951, 6.945, 20.652], [2.203, 9.79, 22.663], [6.044, 3.954, 16.216], [9.203, 6.985, 22.61], [9.276, 0.207, 18.818], [2.226, 8.233, 19.126], [0.45, 1.692, 20.661], [1.887, 0.954, 14.857], [0.99, 8.4, 12.688], [9.198, 3.104, 21.142], [3.949, 7.396, 18.451], [3.947, 1.693, 20.66], [5.703, 8.356, 21.134], [7.973, 5.1, 18.043], [3.953, 0.439, 22.243], [3.955, 9.472, 20.849], [0.065, 5.547, 17.281], [7.597, 1.4, 18.544], [0.45, 4.219, 20.85], [2.435, 5.975, 18.143], [7.65, 7.911, 14.977], [8.03, 2.523, 16.809], [0.263, 1.891, 14.385], [5.576, 4.747, 12.863], [6.124, 8.847, 15.113], [7.85, 3.432, 14.515], [7.253, 5.156, 13.564], [2.509, 7.208, 13.672], [2.371, 5.602, 15.262], [8.245, 1.457, 12.094], [7.055, 7.082, 13.19], [5.557, 0.725, 18.426]]}, "structure_after_r2SCAN": {"cell_angstrom": [10.5, 10.5, 28.0], "elements": "O O O Si O Si O Si O O O Si Si O Si O Si O O Si O O O Si Si O O O Si Si O Si O Si O Si O Si O Si O O Si O Si O O O O Si O O O O O O O O O O Si O Si O Si O O O O O Si O O O O O Hf O Hf Hf Hf Hf O O O O Hf O O Hf O O Hf O O Hf O O Hf O O O Hf O O O O Hf O Hf Hf O O O Hf O Hf O Hf O Hf O O Hf O O O O O O O O O O Hf Hf O Hf O Hf O O Hf O O Ti O Pa O O O Ti Pa O O O O", "tags": "0001011001011100000101101101110001101010100110110100101011000011010100011111211122112121222222122211211121212212221112121112222121121121221221121111111111111", "positions_angstrom": [[5.747, 2.725, 7.676], [1.735, 3.892, 5.707], [0.318, 4.396, 7.854], [6.222, 3.115, 9.187], [6.294, 5.914, 7.536], [6.809, 3.15, 15.391], [1.459, 4.03, 10.366], [0.259, 4.372, 6.226], [9.318, 0.576, 5.445], [5.615, 3.883, 18.586], [5.131, 6.697, 5.44], [10.168, 8.539, 11.542], [0.654, 4.974, 9.316], [9.012, 9.679, 11.603], [8.843, 1.992, 6.106], [10.344, 5.91, 5.823], [7.461, 5.685, 8.638], [9.013, 8.357, 6.085], [1.593, 8.544, 7.809], [5.204, 4.843, 17.321], [6.5, 4.325, 5.485], [5.516, 8.733, 9.952], [8.243, 4.946, 12.145], [5.953, 2.95, 6.087], [1.566, 7.937, 9.28], [1.877, 6.006, 12.153], [3.918, 0.04, 8.672], [9.749, 5.221, 10.052], [8.726, 5.961, 11.003], [4.212, 8.935, 9.042], [9.634, 3.344, 5.616], [9.035, 6.769, 6.287], [1.346, 0.962, 8.478], [1.884, 4.402, 11.909], [6.051, 10.494, 12.062], [6.416, 5.857, 5.906], [0.304, 8.542, 10.062], [2.049, 9.017, 6.327], [6.514, 1.736, 9.986], [10.226, 0.905, 8.509], [7.437, 6.433, 10.093], [4.352, 7.884, 7.779], [3.193, 3.701, 6.435], [1.485, 6.341, 9.149], [4.949, 3.916, 11.812], [0.735, 9.336, 5.469], [2.952, 8.414, 9.954], [5.635, 2.55, 12.326], [9.304, 1.963, 7.675], [6.536, 1.442, 11.601], [8.743, 6.346, 7.86], [9.842, 10.011, 7.782], [3.376, 3.828, 12.103], [4.4, 3.028, 5.522], [9.401, 7.16, 11.79], [3.531, 5.275, 6.916], [5.228, 3.989, 10.18], [0.889, 3.739, 13.035], [7.236, 1.981, 5.77], [2.794, 10.474, 6.434], [9.833, 9.723, 6.182], [7.792, 6.409, 5.332], [9.362, 0.765, 11.536], [0.018, 1.104, 12.594], [3.943, 6.858, 6.542], [9.786, 1.099, 10.032], [7.516, 4.09, 8.955], [7.818, 8.283, 16.611], [2.828, 7.73, 5.729], [3.059, 2.506, 7.557], [2.815, 0.906, 7.787], [4.16, 8.078, 12.648], [-0.08, 1.083, 16.25], [2.35, 9.147, 14.789], [5.194, 6.451, 17.628], [8.188, 6.261, 15.034], [0.323, 6.464, 21.933], [0.215, 3.686, 16.279], [8.84, 4.99, 16.527], [0.199, 2.335, 18.143], [2.074, 9.128, 20.828], [7.322, 6.465, 21.933], [1.844, 3.686, 18.598], [0.503, 9.104, 16.814], [7.323, 7.717, 20.35], [3.681, 1.408, 16.313], [9.072, 9.128, 20.831], [9.119, 3.545, 18.706], [7.32, 4.993, 20.545], [5.569, 3.877, 20.835], [0.321, 10.243, 20.546], [9.071, 5.317, 22.36], [7.324, 1.212, 21.939], [7.32, 2.466, 20.358], [6.014, 1.832, 15.104], [0.322, 1.212, 21.94], [5.577, 10.565, 22.361], [2.072, 5.315, 22.363], [1.776, 5.078, 16.799], [1.927, 1.167, 18.082], [7.325, 10.246, 20.542], [3.827, 9.449, 16.838], [7.181, 7.534, 18.29], [7.299, 10.858, 17.032], [5.567, 2.509, 22.312], [9.077, 8.619, 18.665], [2.07, 7.757, 22.301], [0.525, 7.751, 18.246], [5.572, 7.76, 22.303], [3.821, 6.464, 21.931], [5.816, 8.588, 11.89], [3.819, 4.991, 20.543], [9.07, 10.564, 22.364], [9.074, 2.507, 22.312], [2.047, 10.59, 16.187], [8.831, 9.672, 14.803], [5.416, 10.759, 16.269], [2.069, 2.505, 22.314], [9.121, 9.981, 16.867], [5.569, 5.319, 22.357], [3.622, 2.35, 18.097], [5.634, 8.802, 18.731], [3.706, 4.23, 16.995], [2.07, 3.874, 20.838], [0.322, 7.716, 20.348], [3.822, 7.717, 20.348], [2.074, 10.562, 22.358], [5.993, 4.503, 15.912], [9.074, 7.758, 22.305], [9.219, 0.927, 18.497], [2.1, 8.937, 18.814], [0.322, 2.464, 20.356], [1.789, 1.436, 14.632], [0.784, 8.686, 12.659], [9.07, 3.877, 20.837], [3.811, 8.017, 18.197], [3.819, 2.466, 20.356], [5.575, 9.128, 20.829], [7.72, 5.719, 17.884], [3.824, 1.212, 21.939], [3.827, 10.244, 20.545], [-0.083, 6.09, 17.186], [7.444, 1.954, 18.344], [0.322, 4.992, 20.546], [2.3, 6.613, 17.954], [7.589, 8.4, 14.761], [7.858, 3.004, 16.658], [0.062, 2.278, 14.309], [5.59, 5.092, 12.751], [6.048, 9.307, 14.922], [7.897, 3.781, 14.362], [7.246, 5.51, 13.503], [2.326, 7.547, 13.585], [2.16, 6.013, 15.135], [8.091, 1.622, 12.041], [7.044, 7.424, 13.08], [5.412, 1.349, 18.19]]}, "run_times": ["melt and quench of 2 cells with the learned potential PET-MAD, 64 runs (157 atoms): 2,881 to 5,072 s each on 4 vCPUs (AMD EPYC, Intel Xeon).", "r²SCAN relaxation, 128 runs (157 atoms): 194 to 1,286 s each on 16 vCPUs (AMD EPYC, Intel Xeon).", "HSE06 single point, 4 runs (157 atoms): 409 to 692 s each on 16 vCPUs (AMD EPYC)."]}